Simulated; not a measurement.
{"formula": "AgHgAsS3", "space_group": "Cc", "property": "electronic permittivity and Born charges", "method": {"name": "HSE06 perturbation theory, with the ions held, on the structure from r²SCAN", "program": "dft", "known_error": "In our tests of HSE06 on 19 crystals without moments, the electronic permittivity was typically 2% from the measured one, and at worst 35% too low."}, "notes": ["The indices and the reflectance, at normal incidence, hold well below the gap and above the vibrations, and the polarisability is by Clausius and Mossotti's relation. A single permittivity is a mean over directions, and the single index and the reflectance follow from the mean electronic permittivity. The principal indices are listed lowest first, and the birefringence is their spread.", "Tensors have x along a and y in the plane of a and b, and a Born tensor is that of the atom at its site's listed position, with a row for each direction of the field. An element's sites are numbered in the structure's order.", "The structure's stability wasn't tested in HSE06.", "The values leave out spin–orbit coupling.", "The remaining notes are on the crystal's structure and ground state.", "r²SCAN puts Cu's and Ag's filled d levels too high, so such a compound's gap is typically 0.6 to 1.1 eV too narrow, and can close."], "structure": {"cell": {"a": 6.701, "b": 11.339, "c": 7.848, "beta": 114.13}, "sites": [["Ag", "4a", 0, 0.0195, 0], ["Hg", "4a", 0.0231, 0.3189, 0.5332], ["As", "4a", 0.0278, 0.3528, 0.0485], ["S", "4a", 0.3953, 0.375, 0.1936], ["S", "4a", 0.4268, 0.0093, 0.1742], ["S", "4a", 0.469, 0.2855, 0.7377]], "relaxed_in": "r²SCAN", "starting_structure": "a measured one from the Crystallography Open Database"}, "values": {"electronic_permittivity": 7.34, "refractive_index": 2.71, "principal_refractive_indices": [2.576, 2.75, 2.798], "birefringence": 0.222, "reflectance_below_the_gap": 0.212, "electronic_polarisability_Å3_per_formula_unit": 22.0, "electronic_permittivity_tensor": [[7.13, 0, -0.46], [0, 7.83, 0], [-0.46, 0, 7.07]], "born_charges_e": [{"site": "Ag", "mean": 1.15, "tensor": [[1.26, 0.03, 0.06], [0.01, 1.05, 0.05], [0.01, -0.11, 1.16]]}, {"site": "Hg", "mean": 2.6, "tensor": [[2.39, 0.06, -0.15], [-0.44, 2.69, -0.46], [-0.09, 0.06, 2.72]]}, {"site": "As", "mean": 2.06, "tensor": [[2.84, 0.46, -0.1], [-0.22, 2.19, -0.24], [-0.17, -0.72, 1.15]]}, {"site": "S1", "mean": -1.88, "tensor": [[-2.56, 0.2, -0.37], [0.26, -1.69, -0.19], [-0.02, -0.22, -1.4]]}, {"site": "S2", "mean": -1.72, "tensor": [[-1.81, 0.3, 0.25], [0.36, -2.31, -0.26], [0.2, 0.04, -1.04]]}, {"site": "S3", "mean": -2.2, "tensor": [[-2.12, 0.73, 0.3], [0.6, -1.92, -0.35], [0.07, -0.05, -2.57]]}]}, "ground_state": {"method": "r²SCAN", "program": "dft", "energy_above_hull_meV_per_atom": 4, "magnetic_order": "none"}, "run_times": {"this_property": ["HSE06 single point (12 atoms, 3×3×3 k-mesh): 19 s on 16 vCPUs (AMD EPYC).", "HSE06 DFPT permittivity and Born charges with their ground state (12 atoms, 3×3×3 k-mesh, further k-points of its own for the field's response): 2.7 min on 16 vCPUs (AMD EPYC).", "Together these used 49 vCPU-minutes."]}}